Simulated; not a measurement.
{"formula": "La2MgCrO6", "space_group": "P-1", "property": "magnetic ground state among collinear orders", "method": {"name": "r²SCAN+U (U = 1 eV on Cr)", "program": "dft", "known_error": "On oxides and halides with a U in our tests, it told rightly whether a magnet has a net moment or is an antiferromagnet in 158 of 184, missed measured ordered moments by 0.3 μB on average, and gave an order to 10 of 11 that really have none. Its competing phases and elements may have used any of our builds. Put on one zero, their energies agreed within 0.13 meV per atom in nine of ten, but about one magnetic run in fifty ended in another state."}, "notes": ["The moments are spins alone, and a site's is that within a sphere whose radius is about 0.4 of its atom's shortest bond.", "With a U, an order of the d orbitals can distort a crystal far more than it really does."], "caution": "Some of these results are doubtful; see the notes after them.", "structure": {"cell": {"a": 5.44, "b": 5.469, "c": 5.502, "alpha": 60.39, "beta": 60.67, "gamma": 89.81}, "sites": [["La", "2i", 0.2437, 0.743, 0.5056], ["Mg", "1a", 0, 0, 0], ["Cr", "1e", 0.5, 0.5, 0], ["O", "2i", 0.2147, 0.2995, 0.0047], ["O", "2i", 0.2215, 0.2982, 0.4896], ["O", "2i", 0.334, 0.8133, 0.9313]], "relaxed_in": "r²SCAN+U (U = 1 eV on Cr)", "starting_structure": "a calculated one from the Materials Project"}, "values": {"magnetic_order": "antiferromagnetic", "kind_of_order_is_decided_in_this_method": true, "net_moment_μB_per_formula_unit": 0.0, "site_moments_μB": {"Cr": [1.65, -1.65]}, "list_of_orders": [{"order": "the ground state's order (spins opposed in none of the Cr–Cr pairs at 5.44 Å, none at 5.47 Å and all at 5.50 Å)", "energy_meV_per_magnetic_atom": -3.3}, {"order": "spins opposed in all of the Cr–Cr pairs at 5.44 Å, none at 5.47 Å and all at 5.50 Å", "energy_meV_per_magnetic_atom": -2.2}, {"order": "spins opposed in all of the Cr–Cr pairs at 5.44 Å, all at 5.47 Å and all at 5.50 Å", "energy_meV_per_magnetic_atom": -1.7}, {"order": "spins opposed in none of the Cr–Cr pairs at 5.44 Å, all at 5.47 Å and all at 5.50 Å", "energy_meV_per_magnetic_atom": -1.4}, {"order": "parallel spins", "energy_meV_per_magnetic_atom": 0}]}, "ground_state": {"method": "r²SCAN+U", "program": "dft", "energy_above_hull_meV_per_atom": 0}, "notes_on_the_results": {"notes": ["By their coarse meshes of k-points, the list's energies can be several meV off.", "The crystal's relaxation began in space group R-3 with 10 atoms in the primitive cell, and didn't keep that symmetry.", "Spins are parallel out to 5.47 Å, and opposed in all of the Cr–Cr pairs at 5.50 Å and in all at 5.52 Å. The spins form alternating (001) layers, 4.0 Å apart.", "This is the lowest state found from nine collinear starts. The list's distances and energies, per Cr, are from rougher runs with fewer k-points, on the structure relaxed from parallel spins. With the full k-points, and relaxed only where that promised a gain, this state lies 3.3 meV per Cr below parallel spins. Relaxing this order promised next to no gain, so its structure is the one to which the parallel start relaxed. The list leaves out further states, from −1.2 up.", "The electrons with a U may settle in several states, and this is the lowest that a search found in this cell. The orbitals with a U have less symmetry than the starting structure, and the atoms were free to follow. A run that starts from free atoms' orbitals, with high parallel spins, ends instead in a metal. That lies 17 meV per atom above the lowest state that a search of the orbitals finds, with both on a starting guess that a learned potential had relaxed and DFT hadn't.", "In our tests on oxides of tetravalent or pentavalent Cr, so narrow a gap in r²SCAN with a U was typically a quarter of HSE06's. So it may be several times too narrow, though the only one that we could set against measurement was too wide."]}}